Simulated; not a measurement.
{"formula": "Ca2(CN2)F2", "space_group": "P-3m1", "property": "refractive index and optical absorption", "method": {"name": "r²SCAN by independent particles, moved to HSE06's gap, without excitons, local fields, phonons or spin–orbit coupling", "program": "dft", "known_error": "In our tests on 54 crystals with direct gaps over 1.2 eV, it missed the refractive index measured below the gap by 3% on average, while Abbe numbers were about a quarter too high, and absorption near the edge was often only half the measured."}, "notes": ["Local fields, which are strong in a molecule or a molecular ion, would lower the index most along its bonds, and can halve the birefringence.", "The onsets rest on HSE06's gap, which is too narrow in such halides, and leave out excitons, which lower a real edge and so take back part of that error. In our tests on five, that gap lay from 1.5 eV under the measured edge of absorption to 0.3 above it.", "The remaining notes are on the crystal's structure and ground state.", "The gap in r²SCAN is typically 20 to 30% too narrow, by our tests."], "structure": {"cell": {"a": 3.751, "c": 8.11}, "sites": [["Ca", "2d", "1/3", "2/3", 0.3005], ["C", "1a", 0, 0, 0], ["N", "2c", 0, 0, 0.1514], ["F", "2d", "1/3", "2/3", 0.5953]], "relaxed_in": "r²SCAN", "starting_structure": "a calculated one, made by putting other elements into a structure from the Materials Project or the Crystallography Open Database and relaxing it with the learned potential PET-OMat"}, "values": {"refractive_index_at_long_wavelengths": 1.68, "electronic_permittivity": 2.83, "refractive_index_at_589_nm": 1.7, "refractive_index_at_589_nm_by_polarisation": {"across c": 1.57, "along c": 1.94}, "birefringence_at_long_wavelengths": 0.339, "birefringence_at_589_nm": 0.367, "abbe_number": 42, "onset_of_direct_absorption_at_1_per_μm_eV": 6.51, "onset_above_band_gap_eV": 1.11, "onset_of_direct_absorption_at_10_per_μm_eV": 6.77, "direct_absorption_at_589_nm_per_μm": 0, "efficiency_of_an_ideal_solar_cell_0.5_μm_thick_by_direct_absorption_percent": 0.0}, "ground_state": {"method": "r²SCAN", "program": "dft", "energy_above_hull_meV_per_atom": 11, "magnetic_order": "none"}, "notes_on_the_results": {"notes": ["Every transition is moved up by 0.85 eV, which makes the least direct gap 5.39 eV, as in HSE06. That is also its band gap.", "The transition across r²SCAN's least direct gap, at Γ, is forbidden or nearly so: its Kane energy 2|p|²/m is under 0.01 eV. The first transition at that point whose mean Kane energy is 1 eV or more lies 1.91 eV higher.", "Direct absorption that is under 1 per μm, but can still matter in a thick piece, begins at the least direct gap of 5.39 eV.", "The polarisations' onsets lie close together: their spread, from where one reaches 1 per μm to where all do, is 0.02 eV.", "Up to 12 eV, the mean ε₂, smoothed, has peaks of 7.0 at 7.8 eV, 1.5 at 9.5 eV and 3.0 at 11.3 eV."]}, "run_times": {"this_property": ["HSE06 single point with band energies (7 atoms, 75 k-points, bands at 4 k-points): 8 s on 16 vCPUs (AMD EPYC).", "r²SCAN single point with independent-particle optics, 2 runs (7 atoms, 243 k-points): 7 s (1 k-point for the optics, 24 empty bands) and 3.9 min (32 empty bands) on 4 vCPUs (AMD EPYC).", "Together these used 18 vCPU-minutes."]}}